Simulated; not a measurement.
{"material": "amorphous Hf₇₄Y₁₅Si₁₁ oxynitride with 20% N", "nominal_atomic_percent": {"Hf": 26.91, "N": 12.73, "O": 50.91, "Si": 4.0, "Y": 5.45}, "how_its_cells_were_made": "The learned potential PET-MAD-S 1.6 cooled 6 melts of about 100 atoms (starting temperature 4200 to 4500 K) at 92 to 99 K/ps, with its pressure corrected to DFT's, to 45% of their starting temperature, and then to 300 K in a few ps. VASP, in r²SCAN+rVV10 without spin, then relaxed each glass's atoms and volume at 0 K. Springs kept the hot anions from pairing. So fast a quench leaves more disorder than a real glass has, and the composition may really crystallise or unmix.", "cell": "Number 6 of 6. One cell's values scatter about the glass's.", "atoms_in_the_cell": {"Hf": 27, "N": 13, "O": 50, "Si": 4, "Y": 5}, "structure": {"method": "A learned potential's quench, last relaxed in r²SCAN+rVV10 by our DFT code.", "cubic_cell_side_angstrom": 10.845, "positions_angstrom": {"Hf": [[10.18, 9.51, 3.49], [3.79, 0.54, 2.07], [5.48, 5.96, 0.12], [7.99, 2.72, 3.8], [3.63, 4.63, 8.25], [5.38, 10.5, 7.3], [10.05, 7.42, 0.84], [5.8, 1.82, 9.91], [9.71, 8.93, 8.93], [2.29, 8.64, 7.53], [2.68, 10.5, 5.06], [5.76, 7.35, 7.9], [10.23, 4.07, 0.97], [0.52, 3.88, 6.11], [6.5, 10.12, 3.37], [10.46, 0.61, 6.02], [8.41, 5.21, 8.84], [9.58, 1.96, 9.06], [8.65, 1.09, 1.28], [7.87, 8.59, 5.7], [6.41, 5.04, 5.56], [4.06, 9.24, 10.09], [3.91, 8.0, 2.23], [7.73, 6.62, 2.98], [2.12, 1.29, 7.89], [0.59, 5.84, 9.22], [3.35, 6.55, 5.38]], "N": [[10.39, 5.3, 7.42], [2.86, 8.54, 5.56], [6.91, 4.62, 3.36], [0.55, 7.7, 8.1], [10.12, 10.74, 1.91], [0.83, 10.65, 4.25], [7.14, 3.11, 5.71], [9.23, 2.81, 2.16], [5.64, 6.74, 2.33], [7.99, 8.77, 3.56], [4.32, 8.77, 8.08], [7.18, 1.08, 2.82], [3.73, 0.7, 6.67]], "O": [[8.22, 9.58, 10.25], [9.43, 5.71, 2.14], [2.03, 4.88, 5.17], [4.63, 4.52, 1.43], [0.08, 7.91, 2.58], [6.94, 8.95, 7.56], [9.11, 7.77, 7.16], [7.77, 1.63, 10.3], [7.99, 7.65, 1.11], [2.78, 6.38, 7.37], [4.76, 4.34, 6.63], [1.35, 2.11, 5.3], [5.28, 6.93, 5.95], [4.51, 4.89, 4.21], [0.04, 8.82, 10.57], [2.07, 1.37, 1.64], [4.73, 1.7, 0.79], [8.63, 1.09, 7.18], [2.77, 6.86, 3.31], [7.2, 5.13, 10.44], [4.39, 9.7, 3.32], [1.33, 10.48, 6.86], [10.38, 4.17, 4.48], [7.76, 6.61, 5.01], [10.03, 4.15, 9.75], [3.85, 7.42, 0.3], [0.12, 2.18, 7.53], [2.46, 3.22, 7.32], [3.07, 9.75, 1.08], [2.21, 1.64, 9.8], [8.1, 3.26, 8.25], [9.37, 6.85, 9.7], [10.42, 1.91, 0.04], [9.51, 1.65, 4.65], [6.19, 1.55, 7.82], [0.06, 7.06, 5.26], [2.33, 9.86, 9.3], [6.18, 7.88, 10.1], [9.46, 9.78, 5.56], [6.09, 9.56, 1.23], [10.33, 0.01, 8.93], [5.2, 10.82, 9.49], [0.46, 5.97, 0.41], [4.6, 3.38, 9.58], [1.1, 3.86, 1.92], [2.15, 4.69, 9.68], [6.32, 10.11, 5.42], [3.65, 1.28, 3.9], [4.83, 6.01, 9.11], [7.11, 5.75, 7.46]], "Si": [[7.49, 2.25, 7.08], [10.49, 6.92, 6.8], [7.14, 8.76, 0.25], [5.35, 5.08, 2.82]], "Y": [[0.43, 1.9, 3.18], [2.86, 3.18, 0.39], [0.66, 5.85, 3.49], [3.56, 2.92, 5.36], [0.95, 0.0, 0.1]]}}, "density": {"method": "The volume that VASP's r²SCAN+rVV10 gave after the learned potential's quench.", "known_error": "It was 4% from the measured density (root mean square) in 45 oxide glasses and dense films.", "g_per_cm3": 8.28}, "thermal_conductivity": {"method": "Calculated by the harmonic theory of Allen and Feldman, in r²SCAN+rVV10 without spin, by our plane-wave PAW DFT code. That relaxed the cell's atoms again at its volume, to 0.003 eV/Å, and found its force constants by perturbation theory, at 500 eV and Γ. They were interpolated to 4×4×4 wavevectors, with the long-ranged forces of the Born charges. A mode's diffusivity sums its couplings to the others by the heat flux, and we gave that sum's delta function a Gaussian's standard deviation of 1.1 meV, which is four spacings of the lower half of the modes. The modes have Bose–Einstein statistics, and the structure is frozen at every temperature. Anharmonicity, the long free paths of sound waves, any electrons' heat and a film's interfaces are left out.", "known_error": "It usually reads low, and it failed its check on films. For about 55 bulk oxide glasses at room temperature, it gave a median 0.8 of the measured value, and 0.65 to 1.1 for eight in ten. About a quarter of those were measured as diffusivities, which we multiplied by our own heat capacities. For 19 oxide and nitride films the median was 0.8 too, but that range was 0.5 to 1.6, and it predicted the changes between one laboratory's films no better than assuming none. In–Zn and In–Ga–Zn oxides read 0.45 to 0.75, and no oxide of Hf or Zr could be checked. Other temperatures are nearly unchecked, and the cold values can be much lower still, as Si₃N₄'s was at 100 K.", "at_300_k_w_per_m_k": 0.731, "along_x_y_and_z_at_300_k_w_per_m_k": [0.656, 0.723, 0.812], "by_temperature_w_per_m_k": {"100 K": 0.378, "150 K": 0.511, "200 K": 0.609, "250 K": 0.68, "300 K": 0.731, "400 K": 0.794, "500 K": 0.83, "600 K": 0.852}}, "dielectric_response": {"method": "Perturbation theory in r²SCAN+rVV10 by our DFT code, on a shifted 2×2×2 mesh, with the ions' part from the harmonic modes at Γ. One soft mode can dominate that part in a cell.", "known_error": "These weren't themselves checked against measurements. In 356 oxide cells both constants were a median 2% above those of a method in VASP, whose static constant erred by about 25% against measured oxides. That one was 1.6 to 1.8 times too high for five of nine films with much La or Zr, and only 0.4 to 0.6 of the four highest measured constants, those of Nb₂O₅, SrTa₂O₆, LaLuO₃ and a bismuth borate.", "electronic_dielectric_constant": 4.57, "static_dielectric_constant": 17.6, "mean_born_charges_e": {"Hf": 4.78, "N": -2.96, "O": -2.46, "Si": 3.27, "Y": 3.89}}, "run_times": ["r²SCAN+rVV10 relaxation, perturbation theory with a field and Allen–Feldman sums in our DFT code (99 atoms): 730 s on 16 vCPUs (AMD EPYC)."]}